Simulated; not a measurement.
{"formula": "FeRh6Pt", "space_group": "P-6m2", "property": "orbital make-up of the electronic states", "method": {"name": "r²SCAN, with Löwdin's projections of the states", "program": "our DFT code", "known_error": "In our tests on 61 crystals, our DFT code and VASP agreed within 0.05 eV on a centre and 1 point on a share nine times in ten, but another choice of orbitals often changes a share by 10 to 60% of itself, and typically moves a centre by 0.1 eV, or by 0.3 for an early metal's d and 0.7 for a metal's p."}, "notes": ["Our DFT code projects the states on free atoms' orbitals, made orthogonal by Löwdin's method, and our own script averages over energy, so counts and shares are approximate.", "A shell's centre is the mean energy of the middle 80% of its filled states, over all its element's atoms, and its marks are the means around their 10% and 90% points. Its count includes its share of the bonds, so a formally empty shell has one too.", "Energies are from the Fermi level, and states are counted down to −12 eV. A shell may have gaps between its marks, so its centre is a mean and needn't be a level. Weight in a distant band can pull a mark far out, and the centre too.", "Densities of states are of both spins, and are converged to about 5%, except beside narrow peaks and in dips. Those at the Fermi level are averaged over about 0.1 eV, so beside a steep edge they take in its tail.", "The rest of the states lies in shells that aren't named, such as most elements' outer s, or in no orbital, as between the atoms. Most metals' empty p shells aren't projected on, so their neighbours' counts and shares take in part of that weight.", "These states are calculated without spin–orbit coupling, which would split Pt 5d.", "The remaining notes are on the crystal's structure and ground state.", "r²SCAN puts the magnetic metals Cr, Fe and Co too low in energy beside many of their compounds, so one that has been made can seem unstable, most of all where that element is among its competing phases.", "r²SCAN can give a metal moments that are too large, or that the real one lacks, and can choose the wrong order."], "caution": "The crystal's structure or ground state is in some doubt; see the notes after the results.", "structure": {"cell": {"a": 5.401, "c": 4.387}, "sites": [["Fe", "1a", 0, 0, 0], ["Rh", "3j", 0.4999, 0.5001, 0], ["Rh", "3k", 0.8325, 0.1675, 0.5], ["Pt", "1d", "1/3", "2/3", 0.5]], "relaxed_in": "r²SCAN", "starting_structure": "a calculated one from the Alexandria database"}, "values": {"filled_shells": {"Fe 3d": {"electrons_per_atom": 6.4, "centre_eV": -3.82, "lower_mark_eV": -5.5, "upper_mark_eV": -1.1}, "Rh 4d": {"electrons_per_atom": 8.2, "centre_eV": -3.0, "lower_mark_eV": -5.6, "upper_mark_eV": -0.6}, "Pt 5d": {"electrons_per_atom": 8.8, "centre_eV": -4.25, "lower_mark_eV": -6.1, "upper_mark_eV": -1.2}}, "states_at_the_fermi_level_per_eV_per_atom": 1.09, "mean_states_per_eV_per_atom_in_ranges_from_the_fermi_level": {"−1.5 to 0 eV": 1.2, "−0.3 to 0 eV": 1.09, "0 to 0.3 eV": 1.25, "0 to 1.5 eV": 1.08}, "shares_at_the_fermi_level_percent": {"Rh 4d": 78, "Pt 5d": 12, "Fe 3d": 4, "the rest": 6}, "states_at_the_fermi_level_per_eV_per_atom_of_its_element": {"Fe 3d": 0.38, "Rh 4d": 1.13, "Pt 5d": 1.04}}, "ground_state": {"method": "r²SCAN", "program": "our DFT code", "energy_above_hull_meV_per_atom": 61, "magnetic_order": "antiferromagnetic", "kind_of_order_is_decided_in_this_method": false}, "notes_on_the_results": {"notes": ["Within 1.5 eV of the Fermi level the density of states, per eV and atom and averaged over about 0.1 eV, is highest (1.38) at +0.30 eV. Within 1.5 eV of the Fermi level it is lowest (0.44) at the upper end of that range.", "The remaining notes are on the crystal's structure and ground state.", "The magnetic order is undecided, since the lowest states are too close to rank with confidence."]}, "run_times": {"this_property": ["Our DFT code, r²SCAN single point with density of states (16 atoms, 224 k-points, 1,260-point k-mesh for the density of states, spin-polarised): 2.1 min on 16 vCPUs (AMD EPYC)."]}}